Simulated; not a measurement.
{"series": "Core levels after adsorption of HNEt2 on hydroxylated SiO₂", "what_changes": "its form and face", "about": "These values are gathered from the members' own records, and the series may have further members that aren't given here. A pair of members is compared in the methods that have both. The methods disagree on it if two put it in opposite orders, each by more than any stated margin, and it's otherwise too close to tell if one is within that margin. Signs are counted likewise. A percentage is null where the mean size is within the margin. Agreement between methods doesn't show that they're right.", "quantities": [{"quantity": "N 1s binding energy from the clean face's vacuum level, in eV", "methods_and_checks": ["Plane-wave PAW DFT in VASP 6.6.1, as the difference of total energies with and without a core hole, corrected on a surface for the hole's periodic images. Each functional takes the same structure, which r²SCAN+rVV10 in our DFT code relaxed, mostly from a learned potential's proposal. Each element's binding energies are tied to one measured line, so the functionals' agreement on their size shows little, and it's their changes between members that test them. The runs have a frozen core, and on our test molecules r²SCAN's 2p shifts of Al, Si, P and S were on average 6 to 7% larger than all-electron PySCF's, by up to 0.6 eV, and some metals' were off by as large a share or more. A small shift whose initial- and final-state parts nearly cancel can be off by a larger one. A member with unlike atoms of an element gives the sort that its note names. Unless the quantity names an element, that atom can be of another element from one member to the next, as the one that binds comes first. Outside metals each face has its own zero, its vacuum level, so a change of binding energy between faces includes that of their potentials, and spectra wouldn't show it as it stands. Members can differ in their site and coverage, and their own records have the known errors."], "members": [{"member": "α-cristobalite SiO₂(101) with 4.9 single silanols per nm²", "note": "1s of N in HNEt2 (which has no bond to the surface), bonded to H and 2 C; its sort is unchecked against measurements", "r²SCAN": 405.21, "HSE06": 405.24, "PBEsol": 405.29}, {"member": "amorphous SiO₂ with 4.1 OH per nm²", "note": "1s of N in HNEt2 (which has no bond to the surface), bonded to H and 2 C; its sort is unchecked against measurements", "r²SCAN": 405.09, "HSE06": 405.12, "PBEsol": 405.15}], "agreement": {"margin": 0.1, "all methods": {"on_each_member's_sign": {"agree": 2, "disagree": 0}, "on_each_pair's_order": {"agree": 1, "disagree": 0}}, "HSE06 against r²SCAN": {"on_each_member's_sign": {"agree": 2, "disagree": 0}, "on_each_pair's_order": {"agree": 1, "disagree": 0}, "mean_difference": 0.03, "mean_absolute_difference_as_percent_of_the_mean_size": 0.0, "mean_absolute_difference_in_changes_between_members_as_percent_of_their_mean_size": 0.0}, "PBEsol against r²SCAN": {"on_each_member's_sign": {"agree": 2, "disagree": 0}, "on_each_pair's_order": {"agree": 1, "disagree": 0}, "mean_difference": 0.07, "mean_absolute_difference_as_percent_of_the_mean_size": 0.0, "mean_absolute_difference_in_changes_between_members_as_percent_of_their_mean_size": 16.7}}}, {"quantity": "shift from free HNEt2's N bonded to H and 2 C, in eV", "methods_and_checks": ["Plane-wave PAW DFT in VASP 6.6.1, as the difference of total energies with and without a core hole, corrected on a surface for the hole's periodic images. Each functional takes the same structure, which r²SCAN+rVV10 in our DFT code relaxed, mostly from a learned potential's proposal. Each element's binding energies are tied to one measured line, so the functionals' agreement on their size shows little, and it's their changes between members that test them. The runs have a frozen core, and on our test molecules r²SCAN's 2p shifts of Al, Si, P and S were on average 6 to 7% larger than all-electron PySCF's, by up to 0.6 eV, and some metals' were off by as large a share or more. A small shift whose initial- and final-state parts nearly cancel can be off by a larger one. A member with unlike atoms of an element gives the sort that its note names. Unless the quantity names an element, that atom can be of another element from one member to the next, as the one that binds comes first. Outside metals each face has its own zero, its vacuum level, so a change of binding energy between faces includes that of their potentials, and spectra wouldn't show it as it stands. Members can differ in their site and coverage, and their own records have the known errors."], "members": [{"member": "α-cristobalite SiO₂(101) with 4.9 single silanols per nm²", "note": "1s of N in HNEt2 (which has no bond to the surface), bonded to H and 2 C; counted from free HNEt2's N bonded to H and 2 C; its sort is unchecked against measurements", "r²SCAN": 0.77, "HSE06": 0.77, "PBEsol": 0.75}, {"member": "amorphous SiO₂ with 4.1 OH per nm²", "note": "1s of N in HNEt2 (which has no bond to the surface), bonded to H and 2 C; counted from free HNEt2's N bonded to H and 2 C; its sort is unchecked against measurements", "r²SCAN": 0.65, "HSE06": 0.65, "PBEsol": 0.61}], "agreement": {"margin": 0.1, "all methods": {"on_each_member's_sign": {"agree": 2, "disagree": 0}, "on_each_pair's_order": {"agree": 1, "disagree": 0}}, "HSE06 against r²SCAN": {"on_each_member's_sign": {"agree": 2, "disagree": 0}, "on_each_pair's_order": {"agree": 1, "disagree": 0}, "mean_difference": 0.0, "mean_absolute_difference_as_percent_of_the_mean_size": 0.0, "mean_absolute_difference_in_changes_between_members_as_percent_of_their_mean_size": 0.0}, "PBEsol against r²SCAN": {"on_each_member's_sign": {"agree": 2, "disagree": 0}, "on_each_pair's_order": {"agree": 1, "disagree": 0}, "mean_difference": -0.03, "mean_absolute_difference_as_percent_of_the_mean_size": 4.2, "mean_absolute_difference_in_changes_between_members_as_percent_of_their_mean_size": 16.7}}}, {"quantity": "C 1s binding energy from the clean face's vacuum level, in eV", "methods_and_checks": ["Plane-wave PAW DFT in VASP 6.6.1, as the difference of total energies with and without a core hole, corrected on a surface for the hole's periodic images. Each functional takes the same structure, which r²SCAN+rVV10 in our DFT code relaxed, mostly from a learned potential's proposal. Each element's binding energies are tied to one measured line, so the functionals' agreement on their size shows little, and it's their changes between members that test them. The runs have a frozen core, and on our test molecules r²SCAN's 2p shifts of Al, Si, P and S were on average 6 to 7% larger than all-electron PySCF's, by up to 0.6 eV, and some metals' were off by as large a share or more. A small shift whose initial- and final-state parts nearly cancel can be off by a larger one. A member with unlike atoms of an element gives the sort that its note names. Unless the quantity names an element, that atom can be of another element from one member to the next, as the one that binds comes first. Outside metals each face has its own zero, its vacuum level, so a change of binding energy between faces includes that of their potentials, and spectra wouldn't show it as it stands. Members can differ in their site and coverage, and their own records have the known errors."], "members": [{"member": "α-cristobalite SiO₂(101) with 4.9 single silanols per nm²", "note": "1s of C in HNEt2 (which has no bond to the surface), bonded to 2 H, N and C; its sort is unchecked against measurements", "r²SCAN": 291.43, "HSE06": 291.46, "PBEsol": 291.42}, {"member": "amorphous SiO₂ with 4.1 OH per nm²", "note": "1s of C in HNEt2 (which has no bond to the surface), bonded to 2 H, N and C; its sort is unchecked against measurements", "r²SCAN": 291.13, "HSE06": 291.16, "PBEsol": 291.11}], "agreement": {"margin": 0.1, "all methods": {"on_each_member's_sign": {"agree": 2, "disagree": 0}, "on_each_pair's_order": {"agree": 1, "disagree": 0}}, "HSE06 against r²SCAN": {"on_each_member's_sign": {"agree": 2, "disagree": 0}, "on_each_pair's_order": {"agree": 1, "disagree": 0}, "mean_difference": 0.03, "mean_absolute_difference_as_percent_of_the_mean_size": 0.0, "mean_absolute_difference_in_changes_between_members_as_percent_of_their_mean_size": 0.0}, "PBEsol against r²SCAN": {"on_each_member's_sign": {"agree": 2, "disagree": 0}, "on_each_pair's_order": {"agree": 1, "disagree": 0}, "mean_difference": -0.015, "mean_absolute_difference_as_percent_of_the_mean_size": 0.0, "mean_absolute_difference_in_changes_between_members_as_percent_of_their_mean_size": 3.3}}}, {"quantity": "shift from free HNEt2's C bonded to 2 H, N and C, in eV", "methods_and_checks": ["Plane-wave PAW DFT in VASP 6.6.1, as the difference of total energies with and without a core hole, corrected on a surface for the hole's periodic images. Each functional takes the same structure, which r²SCAN+rVV10 in our DFT code relaxed, mostly from a learned potential's proposal. Each element's binding energies are tied to one measured line, so the functionals' agreement on their size shows little, and it's their changes between members that test them. The runs have a frozen core, and on our test molecules r²SCAN's 2p shifts of Al, Si, P and S were on average 6 to 7% larger than all-electron PySCF's, by up to 0.6 eV, and some metals' were off by as large a share or more. A small shift whose initial- and final-state parts nearly cancel can be off by a larger one. A member with unlike atoms of an element gives the sort that its note names. Unless the quantity names an element, that atom can be of another element from one member to the next, as the one that binds comes first. Outside metals each face has its own zero, its vacuum level, so a change of binding energy between faces includes that of their potentials, and spectra wouldn't show it as it stands. Members can differ in their site and coverage, and their own records have the known errors."], "members": [{"member": "α-cristobalite SiO₂(101) with 4.9 single silanols per nm²", "note": "1s of C in HNEt2 (which has no bond to the surface), bonded to 2 H, N and C; counted from free HNEt2's C bonded to 2 H, N and C; its sort is unchecked against measurements", "r²SCAN": 0.18, "HSE06": 0.19, "PBEsol": 0.13}, {"member": "amorphous SiO₂ with 4.1 OH per nm²", "note": "1s of C in HNEt2 (which has no bond to the surface), bonded to 2 H, N and C; counted from free HNEt2's C bonded to 2 H, N and C; its sort is unchecked against measurements", "r²SCAN": -0.12, "HSE06": -0.11, "PBEsol": -0.18}], "agreement": {"margin": 0.1, "all methods": {"on_each_member's_sign": {"agree": 2, "disagree": 0}, "on_each_pair's_order": {"agree": 1, "disagree": 0}}, "HSE06 against r²SCAN": {"on_each_member's_sign": {"agree": 2, "disagree": 0}, "on_each_pair's_order": {"agree": 1, "disagree": 0}, "mean_difference": 0.01, "mean_absolute_difference_as_percent_of_the_mean_size": 6.7, "mean_absolute_difference_in_changes_between_members_as_percent_of_their_mean_size": 0.0}, "PBEsol against r²SCAN": {"on_each_member's_sign": {"agree": 2, "disagree": 0}, "on_each_pair's_order": {"agree": 1, "disagree": 0}, "mean_difference": -0.055, "mean_absolute_difference_as_percent_of_the_mean_size": 36.7, "mean_absolute_difference_in_changes_between_members_as_percent_of_their_mean_size": 3.3}}}, {"quantity": "shift from free HNEt2's C bonded to 3 H and C, in eV", "methods_and_checks": ["Plane-wave PAW DFT in VASP 6.6.1, as the difference of total energies with and without a core hole, corrected on a surface for the hole's periodic images. Each functional takes the same structure, which r²SCAN+rVV10 in our DFT code relaxed, mostly from a learned potential's proposal. Each element's binding energies are tied to one measured line, so the functionals' agreement on their size shows little, and it's their changes between members that test them. The runs have a frozen core, and on our test molecules r²SCAN's 2p shifts of Al, Si, P and S were on average 6 to 7% larger than all-electron PySCF's, by up to 0.6 eV, and some metals' were off by as large a share or more. A small shift whose initial- and final-state parts nearly cancel can be off by a larger one. A member with unlike atoms of an element gives the sort that its note names. Unless the quantity names an element, that atom can be of another element from one member to the next, as the one that binds comes first. Outside metals each face has its own zero, its vacuum level, so a change of binding energy between faces includes that of their potentials, and spectra wouldn't show it as it stands. Members can differ in their site and coverage, and their own records have the known errors."], "members": [{"member": "α-cristobalite SiO₂(101) with 4.9 single silanols per nm²", "note": "1s of C in HNEt2 (which has no bond to the surface), bonded to 3 H and C; counted from free HNEt2's C bonded to 3 H and C; its sort is unchecked against measurements", "r²SCAN": -0.05, "HSE06": -0.05, "PBEsol": -0.09}, {"member": "amorphous SiO₂ with 4.1 OH per nm²", "note": "1s of C in HNEt2 (which has no bond to the surface), bonded to 3 H and C; counted from free HNEt2's C bonded to 3 H and C; its sort is unchecked against measurements", "r²SCAN": -0.46, "HSE06": -0.46, "PBEsol": -0.52}], "agreement": {"margin": 0.1, "all methods": {"on_each_member's_sign": {"agree": 1, "disagree": 0, "too_close_to_tell": 1}, "on_each_pair's_order": {"agree": 1, "disagree": 0}}, "HSE06 against r²SCAN": {"on_each_member's_sign": {"agree": 1, "disagree": 0, "too_close_to_tell": 1}, "on_each_pair's_order": {"agree": 1, "disagree": 0}, "mean_difference": 0.0, "mean_absolute_difference_as_percent_of_the_mean_size": 0.0, "mean_absolute_difference_in_changes_between_members_as_percent_of_their_mean_size": 0.0}, "PBEsol against r²SCAN": {"on_each_member's_sign": {"agree": 1, "disagree": 0, "too_close_to_tell": 1}, "on_each_pair's_order": {"agree": 1, "disagree": 0}, "mean_difference": -0.05, "mean_absolute_difference_as_percent_of_the_mean_size": 19.6, "mean_absolute_difference_in_changes_between_members_as_percent_of_their_mean_size": 4.9}}}]}